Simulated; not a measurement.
{"formula": "NaPrO2", "space_group": "I4_1/amd", "property": "electronic permittivity and Born charges", "method": {"name": "HSE06 perturbation theory, with the ions held, on the structure from r²SCAN", "program": "our DFT code", "known_error": "In our tests of HSE06 on 19 crystals without moments, the electronic permittivity was typically 2% from the measured one, and at worst 35% too low, but no tested crystal had 4f in the core."}, "notes": ["The indices and the reflectance, at normal incidence, hold well below the gap and above the vibrations, and the polarisability is by Clausius and Mossotti's relation. A single permittivity is a mean over directions, and the single index and the reflectance follow from the mean electronic permittivity. The principal indices are listed lowest first, and the birefringence is their spread.", "Tensors have x along a and y in the plane of a and b, and a Born tensor is that of the atom at its site's listed position, with a row for each direction of the field.", "The structure's stability wasn't tested in HSE06.", "The remaining notes are on the crystal's structure and ground state.", "Pr is calculated as trivalent, with its 4f electrons held in the core, so their moment and levels are left out. Its PAW file is pslibrary's, regenerated with an added f projector that was set by agreement with VASP.", "Pr's filled 4f level can really lie above the anions' bands, and narrow the gap greatly.", "The gap in r²SCAN is usually too narrow, unless a real 4f level lies inside it."], "caution": "The crystal's structure or ground state is in some doubt; see the notes after the results.", "structure": {"origin_choice": 2, "cell": {"a": 4.784, "c": 11.135}, "sites": [["Na", "4a", 0, 0.75, 0.125], ["Pr", "4b", 0, 0.25, 0.375], ["O", "8e", 0, 0.25, 0.156]], "relaxed_in": "r²SCAN", "starting_structure": "a calculated one from the Materials Project"}, "values": {"electronic_permittivity": 3.47, "refractive_index": 1.86, "principal_refractive_indices": [1.86, 1.86, 1.871], "birefringence": 0.011, "reflectance_below_the_gap": 0.091, "electronic_polarisability_Å3_per_formula_unit": 6.87, "electronic_permittivity_tensor": [[3.46, 0, 0], [0, 3.46, 0], [0, 0, 3.5]], "born_charges_e": [{"site": "Na", "mean": 1.06, "tensor": [[1.05, 0, 0], [0, 1.05, 0], [0, 0, 1.06]]}, {"site": "Pr", "mean": 3.85, "tensor": [[3.91, 0, 0], [0, 3.91, 0], [0, 0, 3.75]]}, {"site": "O", "mean": -2.46, "tensor": [[-3.52, 0, 0], [0, -1.44, 0], [0, 0, -2.41]]}]}, "ground_state": {"method": "r²SCAN", "program": "our DFT code", "energy_above_hull_meV_per_atom": 0, "magnetic_order_without_4f_moments": "none"}, "repeats": [{"of": "the electrons' response", "report": ["VASP calculated the response to a field from finite fields in HSE06, on the structure from r²SCAN.", "Electronic permittivity ε∞, with the ions held: 3.46 in the plane of a and b and 3.50 along c, with a mean of 3.47. Well below the gap and above the vibrations, the mean gives a refractive index of 1.864, and the birefringence is 0.012, with the higher index for a field along c.", "Born charges in e, as means over directions: Na +1.06, Pr +3.90, O −2.48 (principal values −3.58, −2.42 and −1.43).", "VASP's response to a field is on a fixed k-mesh, and unlike our DFT code's has no test of its own error. We set its finite fields up to 2.5 times as strong as those from which VASP warns of tunnelling.", "The f projector that our DFT code uses for Pr was set by agreement with VASP, so the two codes aren't wholly independent here."]}], "notes_on_the_results": {"notes": ["The remaining notes are on the crystal's structure and ground state.", "Learned potentials relaxed some other structures of this formula and put them higher, and DFT didn't calculate them, so one may still be lower."]}, "run_times": {"this_property": ["Our DFT code, HSE06 single point (8 atoms, 3×3×3 k-mesh): 11 s on 16 vCPUs (AMD EPYC).", "Our DFT code, HSE06 DFPT permittivity and Born charges with their ground state (8 atoms, 3×3×3 k-mesh, 4×4×4 k-mesh for the field's response in a reduced basis, 384-point k-mesh for the sum of the electric susceptibility, 3×3×3 k-mesh for the exact exchange in that response): 6.3 min on 16 vCPUs (AMD EPYC).", "Together these used 1.7 vCPU-hours."]}}